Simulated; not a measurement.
{"formula": "Hf2ZrNiPd3As4", "space_group": "Pm", "property": "band gap", "method": {"name": "HSE06, without phonons or spin–orbit coupling, but for the values that name the coupling", "program": "dft", "known_error": "In our tests HSE06 closed several narrow gaps, of up to 0.3 eV, and an optical one of 0.75 eV. A zero can also be false where the real crystal has a lower symmetry."}, "structure": {"cell": {"a": 6.527, "b": 3.887, "c": 7.565, "beta": 90.54}, "sites": [["Hf", "1a", 0, 0, 0], ["Hf", "1a", 0.4983, 0, 0.1425], ["Zr", "1b", 0.5708, 0.5, 0.5148], ["Ni", "1a", 0.89, 0, 0.373], ["Pd", "1a", 0.4119, 0, 0.7659], ["Pd", "1b", 0.179, 0.5, 0.2669], ["Pd", "1b", 0.687, 0.5, 0.8895], ["As", "1a", 0.2739, 0, 0.4554], ["As", "1a", 0.8241, 0, 0.682], ["As", "1b", 0.2739, 0.5, 0.9424], ["As", "1b", 0.7899, 0.5, 0.2114]], "relaxed_in": "r²SCAN", "starting_structure": "a calculated one from the Open Quantum Materials Database"}, "values": {"band_gap_eV": 0.0, "band_gap_with_spin_orbit_eV": 0.0}, "ground_state": {"method": "r²SCAN", "program": "dft", "energy_above_hull_meV_per_atom": 25, "band_gap_eV": 0.0, "band_gap_with_spin_orbit_eV": 0.0, "magnetic_order": "none"}, "notes_on_the_results": {"notes": ["The valence and conduction bands overlap, by at least 0.29 eV.", "When HSE06 is made self-consistent with spin–orbit coupling, any gap is still under 0.05 eV."]}, "run_times": {"this_property": ["HSE06 single point with band energies (11 atoms, 72 k-points, bands at 15 k-points): 50 s on 16 vCPUs (Intel Xeon).", "HSE06+SOC single point with band energies (11 atoms, 72 k-points, bands at 3 k-points): 7.2 min on 32 vCPUs (Intel Xeon).", "Together these used 4.1 vCPU-hours."]}}